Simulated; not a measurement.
{"formula": "Ti2SnC", "space_group": "P6_3/mmc", "property": "relaxed structure and formation energy", "method": {"name": "r²SCAN", "program": "dft", "known_error": "On alloys and other crystals with few anions or none in our tests, it missed measured formation enthalpies by 0.05 eV per atom and volumes by 1.5% on average. Its competing phases and elements may have used any of our builds. Put on one zero, their energies agreed within 0.13 meV per atom in nine of ten, but about one magnetic run in fifty ended in another state."}, "notes": ["A learned potential took the relaxation's first steps, and DFT finished it. No distortion of lower symmetry was looked for, except any that an order of spins or orbitals brings, so the crystal may be unstable against one.", "The values with spin–orbit coupling rest on a further run, with no atom moved. All the others leave it out.", "The hull is built from a list of measured and predicted phases of these elements, in the same method. Most of those were relaxed by a learned potential and then loosely by DFT, which in a few left the potential's cell as it was.", "In our tests the cohesive energies of 22 transition metals missed by 0.4 eV per atom on average, and a compound carries its elements' errors in proportion.", "The states at the Fermi level are averaged over about 0.1 eV.", "Our list of phases has no other structure of this formula, so none was compared.", "r²SCAN puts grey tin, the reference for Sn, about 0.1 eV per atom too far below white tin, the metal (against the real difference in Mehl et al., arXiv:2010.07168). So a metal's formation energy can be about 0.1 eV too high for each Sn atom, as our fit to measured intermetallics also finds, with a wide scatter. That changes its energy above the hull only where elemental Sn is a competing phase."], "values": {"formation_energy_eV_per_atom": -0.801, "energy_above_hull_meV_per_atom": 0, "cohesive_energy_eV_per_atom": 5.86, "band_gap_eV": 0.0, "states_at_fermi_level_per_eV_per_atom": 0.43, "unenhanced_sommerfeld_coefficient_mJ_per_K2_per_mol_of_atoms": 1.02, "density_g_per_cm3": 6.32, "volume_Å3_per_atom": 14.88, "magnetic_order": "none", "formation_energy_with_spin_orbit_eV_per_atom": -0.801, "band_gap_with_spin_orbit_eV": 0.0, "states_at_fermi_level_with_spin_orbit_per_eV_per_atom": 0.44, "dimensions_of_bonding": 3, "is_polar": false, "nearest_neighbours_Å": {"Ti–C": 2.14, "Ti–Sn": 2.96}, "neighbours": {"Ti": "3 C at 2.14 Å, 9 Ti (3 at 2.88 and 6 at 3.16 Å) and 3 Sn at 2.96 Å", "Sn": "6 Ti at 2.96 Å and 6 Sn at 3.16 Å [anticuboctahedron]", "C": "6 Ti at 2.14 Å [CTi₆ octahedron, angles 85 to 95°]"}, "lowest_mixture_of_other_formulas": [{"formula": "Ti3SnC2", "space_group": "P6_3/mmc", "share_of_atoms": 0.75, "formation_energy_eV_per_atom": -0.892, "structure_is_from": "the Materials Project"}, {"formula": "Ti6Sn5", "space_group": "P6_3/mmc", "share_of_atoms": 0.172, "formation_energy_eV_per_atom": -0.397, "structure_is_from": "the Materials Project"}, {"formula": "Ti2Sn3", "space_group": "Cmce", "share_of_atoms": 0.078, "formation_energy_eV_per_atom": -0.303, "structure_is_from": "the Materials Project"}], "energy_above_that_mixture_meV_per_atom": -40}, "measured": ["The measured bulk modulus is 152 GPa, at room temperature, by x-ray diffraction under pressure, on a powder (Manoun et al., Solid State Communications, 2009).", "The measured isotropic shear modulus is 83.9 GPa, in a sample with a little Sn and TiCx, on a fine-grained polycrystal (Lapauw et al., Journal of Alloys and Compounds, 2015).", "The measured isotropic Young's modulus is 207.4 GPa, with minor amounts of Sn and TiCx, on a polycrystal (Lapauw et al., Journal of Alloys and Compounds, 2015).", "The measured isotropic Poisson's ratio is 0.24, in a sample with a little Sn and TiCx, on a fine-grained polycrystal (Lapauw et al., Journal of Alloys and Compounds, 2015).", "The measured hardness is 3.7 GPa, a Vickers hardness, under 9.8 N (quoted by Cai et al., Journal of Advanced Ceramics, 2017).", "Measured: density 6.36 g/cm³.", "Measured: density 6.4 g/cm³ (theoretical density from lattice parameters)."], "structure": {"cell": {"a": 3.163, "c": 13.737}, "sites": [["Ti", "4f", "1/3", "2/3", 0.5809], ["Sn", "2c", "1/3", "2/3", 0.25], ["C", "2a", 0, 0, 0]], "relaxed_in": "r²SCAN", "before_relaxation": {"source": "a calculated one from the Materials Project", "space_group": "P6_3/mmc", "cell": {"a": 3.17, "c": 13.695}, "sites": [["Ti", "4f", "1/3", "2/3", 0.5813], ["Sn", "2c", "1/3", "2/3", 0.25], ["C", "2a", 0, 0, 0]]}}, "notes_on_the_results": {"notes": ["Through its 3 C, Ti shares edges with 3 Ti, and corners with 9 Ti (Ti–C–Ti 95 to 180°). That count leaves out Sn.", "The formation energy is relative to ω-Ti (lower in r²SCAN than its usual form), grey Sn and graphite.", "The relaxed crystal is itself among the listed phases, one from the Materials Project, and the Materials Project or the COD lists a sample in its space group.", "No lower state came from starting with parallel spins."]}, "run_times": {"relaxation_and_ground_state": ["r²SCAN single point, 5 runs (8 atoms): from 4 s (363 k-points, light settings) to 9 s (363 k-points, spin-polarised, light settings) on 4 vCPUs, summing to 32 s.", "r²SCAN relaxation, 2 runs (8 atoms): 25 s (1,024 k-points, 5 steps) and 38 s (432 k-points, 7 steps) on 4 vCPUs.", "r²SCAN single point with band energies (8 atoms, 441 k-points, bands at 164 k-points): 13 s on 4 vCPUs (Intel Xeon 6975P-C).", "r²SCAN single point with density of states (8 atoms, 243 k-points, 1,944-point k-mesh for the density of states): 6 s on 4 vCPUs (AMD EPYC 9R45).", "r²SCAN+SOC single point with density of states (8 atoms, 243 k-points, 1,944-point k-mesh for the density of states): 3 s on one H100 GPU.", "Together these used 7.6 vCPU-minutes and 3 s of an H100."]}}